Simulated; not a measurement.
{"material": "ZrSSe on SiH", "family": "stacked monolayers of unlike semiconductors", "design": {"first": "SiH", "second": "ZrSSe"}, "what": "The band offsets of one monolayer on another. The barrier for an electron is the second sheet's conduction edge less the first's, and for a hole the first's valence edge less the second's. Where a sheet's two faces are of different elements, the one named last faces the other sheet. A polar sheet's free structure may be given either way up. No sheet's stability was tested. Structures are Cartesian, in Å.", "method": "Each free sheet is relaxed in r²SCAN+rVV10 within its structure type, after a rough relaxation in PBEsol. Its band edges against the vacuum are HSE06's, with r²SCAN's shift by spin–orbit coupling. A slightly strained common cell, relaxed in r²SCAN+rVV10, adds the dipole that joining makes. It stands for a twisted or incommensurate stack, on which the spacing and binding depend. The sheets' mixing of states and screening of each other are left out, as are excitons, and an alloy is one ordered cell. All is in VASP, without spin polarisation.", "check_against_measurements": {"summary": "No barrier for electrons was scored against a measurement in this family. Five between dichalcogenides of Mo, W or Pt were missed by 0.07 eV on average (Baranowski 2017, Li 2021, Catanzaro 2023, Zhao 2024, Zhang 2025). The one that was found for another sheet, from MoS₂ into BN, is converted from two measurements for holes that disagree (Xing 2020, Huberich 2026), and the calculation is 1.3 eV under their mean. The barrier for holes failed its check, mostly through doubtful measurements that it missed by up to 2.8 eV, as from WSe₂ into SnS₂ (Zribi 2019). It was 0.4 to 0.5 eV too small into BN from three dichalcogenides (Ulstrup 2019, Sushko 2020, Magorrian 2022), and 0.4 too large from MoSe₂ into PbI₂ (Xiao 2020). From WS₂ into GaS it is 0.97 eV, against 0.58 for stoichiometric GaS and 0.92 for a sulphur-poor film (Lu 2021). The least change below is a guess from those misses. No binding energy was checked.", "properties": {"barrier for electrons": {"bar": "unchecked", "least_change_taken_as_resolved": "0.6 eV"}}, "failed": {"barrier for holes": "an error in a change of 1.12 eV, against a bar of 0.35 and 1.07 for predicting no change, mostly through three doubtful measurements among nine"}}, "caution": "Some of these results are doubtful; see the notes after them.", "first": {"name": "SiH", "formula": "SiH", "structure_type": "a honeycomb capped on both sides", "edges_against_the_facing_vacuum_eV": {"r2SCAN": {"valence": -5.288, "conduction": -2.831}, "HSE06": {"valence": -5.566, "conduction": -2.642}, "HSE06_with_spin_orbit_shift": {"valence": -5.55, "conduction": -2.643}}, "edges_in_this_cell's_zone": ["Γ", "M"], "gap_eV": 2.907, "least_direct_gap_eV": 3.195, "vacuum_rise_from_far_to_facing_side_eV": -0.0, "before_relaxing": {"symbols": ["H", "Si", "Si", "H"], "cell": [[3.7074, 0.0, 0.0], [-1.8537, 3.210703, 0.0], [0.0, 0.0, 17.428893]], "positions": [[0.0, 0.0, 7.0], [0.0, 0.0, 8.42], [-0.0, 2.140468, 9.008893], [-0.0, 2.140468, 10.428893]]}, "relaxed": {"symbols": ["H", "Si", "Si", "H"], "cell": [[3.856507, 0.0, 0.0], [-1.928253, 3.339833, 0.0], [0.0, 0.0, 17.708693]], "positions": [[0.0, 0.0, 7.0], [0.0, 0.0, 8.491607], [0.0, 2.226555, 9.217086], [0.0, 2.226555, 10.708693]]}}, "second": {"name": "ZrSSe", "formula": "ZrSeS", "structure_type": "octahedra, like CdI₂", "edges_against_the_facing_vacuum_eV": {"r2SCAN": {"valence": -6.253, "conduction": -5.174}, "HSE06": {"valence": -6.505, "conduction": -5.016}, "HSE06_with_spin_orbit_shift": {"valence": -6.389, "conduction": -5.012}}, "edges_in_this_cell's_zone": ["Γ", "M"], "gap_eV": 1.376, "least_direct_gap_eV": 1.981, "vacuum_rise_from_far_to_facing_side_eV": 0.084, "before_relaxing": {"symbols": ["S", "Zr", "Se"], "cell": [[3.6751, 0.0, 0.0], [-1.83755, 3.18273, 0.0], [0.0, 0.0, 17.151943]], "positions": [[-0.0, 2.12182, 7.0], [0.0, 0.0, 8.450097], [1.83755, 1.06091, 10.151943]]}, "relaxed": {"symbols": ["S", "Zr", "Se"], "cell": [[3.73564, 0.0, 0.0], [-1.86782, 3.235159, 0.0], [0.0, 0.0, 17.006284]], "positions": [[-0.0, 2.156773, 7.0], [-0.0, 0.0, 8.38677], [1.86782, 1.078386, 10.006284]]}}, "alignment": "type II, with electrons in ZrSSe and holes in SiH, 0.61 eV apart", "barriers_from_first_into_second_eV": {"electron": -2.295, "hole": 0.764}, "stack": {"principal_strains": [[-0.0155, -0.0155], [0.0163, 0.0163]], "spacing_A": 2.743, "rigid_binding_meV_per_A2": 8.68, "rise_of_second_sheet_by_the_dipole_eV": 0.075, "before_relaxing": {"symbols": ["H", "Si", "Si", "H", "H", "Si", "Si", "H", "H", "Si", "Si", "H", "H", "Si", "Si", "H", "H", "Si", "Si", "H", "H", "Si", "Si", "H", "H", "Si", "Si", "H", "S", "Zr", "Se", "S", "Zr", "Se", "S", "Zr", "Se", "S", "Zr", "Se", "S", "Zr", "Se", "S", "Zr", "Se", "S", "Zr", "Se"], "cell": [[10.044739, 0.0, 0.0], [-5.02237, 8.698999, 0.0], [0.0, 0.0, 23.432977]], "positions": [[6.457332, 1.242714, 7.0], [6.457332, 1.242714, 8.491607], [4.304888, 0.828476, 9.217086], [4.304888, 0.828476, 10.708693], [5.73985, 4.970857, 7.0], [5.73985, 4.970857, 8.491607], [3.587407, 4.556618, 9.217086], [3.587407, 4.556618, 10.708693], [2.869925, 2.485428, 7.0], [2.869925, 2.485428, 8.491607], [0.717482, 2.07119, 9.217086], [0.717482, 2.07119, 10.708693], [0.0, 0.0, 7.0], [0.0, 0.0, 8.491607], [2.869925, 8.284761, 9.217086], [2.869925, 8.284761, 10.708693], [2.152444, 6.213571, 7.0], [2.152444, 6.213571, 8.491607], [-0.0, 5.799332, 9.217086], [-0.0, 5.799332, 10.708693], [-0.717482, 3.728142, 7.0], [-0.717482, 3.728142, 8.491607], [7.174814, 3.313904, 9.217086], [7.174814, 3.313904, 10.708693], [-1.434963, 7.456285, 7.0], [-1.434963, 7.456285, 8.491607], [-3.587407, 7.042047, 9.217086], [-3.587407, 7.042047, 10.708693], [6.049851, 0.998476, 16.432977], [7.484813, 2.655428, 15.046207], [5.33237, 3.069667, 13.426693], [3.179925, 3.483904, 16.432977], [4.614888, 5.140857, 15.046207], [2.462444, 5.555095, 13.426693], [-2.559926, 8.454761, 16.432977], [3.897407, 1.412714, 15.046207], [1.744963, 1.826952, 13.426693], [0.309999, 5.969332, 16.432977], [1.744962, 7.626285, 15.046207], [-0.407482, 8.040523, 13.426693], [-0.407482, 2.24119, 16.432977], [1.027481, 3.898142, 15.046207], [-1.124963, 4.312381, 13.426693], [3.897406, 7.212047, 16.432977], [0.31, 0.17, 15.046207], [8.202295, 0.584238, 13.426693], [6.767332, 4.726618, 16.432977], [-1.842445, 6.383571, 15.046207], [6.049851, 6.797809, 13.426693]]}, "relaxed": {"symbols": ["H", "Si", "Si", "H", "H", "Si", "Si", "H", "H", "Si", "Si", "H", "H", "Si", "Si", "H", "H", "Si", "Si", "H", "H", "Si", "Si", "H", "H", "Si", "Si", "H", "S", "Zr", "Se", "S", "Zr", "Se", "S", "Zr", "Se", "S", "Zr", "Se", "S", "Zr", "Se", "S", "Zr", "Se", "S", "Zr", "Se"], "cell": [[10.044739, 0.0, 0.0], [-5.02237, 8.698999, 0.0], [0.0, 0.0, 23.424997]], "positions": [[6.457282, 1.242738, 7.000402], [6.455569, 1.241255, 8.49108], [4.302835, 0.830557, 9.242106], [4.304204, 0.830772, 10.732833], [5.739926, 4.970494, 7.000031], [5.742192, 4.969907, 8.490476], [3.589835, 4.556975, 9.241985], [3.588856, 4.555102, 10.732871], [2.8695, 2.485568, 7.000169], [2.869156, 2.487681, 8.490723], [0.716194, 2.071446, 9.239384], [0.713691, 2.072099, 10.729975], [-0.000385, 0.00024, 7.000051], [-0.000387, 7.5e-05, 8.489277], [2.869498, 8.283527, 9.239254], [2.868929, 8.281199, 10.729684], [2.152368, 6.212765, 7.000126], [2.153137, 6.211962, 8.490664], [0.000306, 5.799638, 9.24299], [0.000873, 5.800089, 10.734536], [-0.717863, 3.728802, 7.000197], [-0.718967, 3.728496, 8.490797], [7.174924, 3.311801, 9.242857], [7.175384, 3.313708, 10.733868], [-1.43395, 7.456589, 7.0], [-1.433766, 7.457766, 8.490425], [-3.58663, 7.042643, 9.235297], [-3.585063, 7.043563, 10.724968], [6.049311, 0.999187, 16.424296], [7.484246, 2.656484, 15.069727], [5.331001, 3.069391, 13.468348], [3.180106, 3.482534, 16.423775], [4.614687, 5.139829, 15.067733], [2.460118, 5.557296, 13.470902], [-2.558983, 8.455149, 16.424101], [3.897994, 1.412527, 15.068876], [1.749525, 1.826383, 13.476405], [0.31066, 5.96951, 16.424603], [1.745861, 7.624365, 15.068082], [-0.406864, 8.037932, 13.470944], [-0.408365, 2.241686, 16.423439], [1.027041, 3.898022, 15.06694], [-1.124667, 4.311358, 13.470016], [3.897374, 7.210914, 16.424997], [0.310052, 0.170691, 15.06691], [8.203336, 0.588016, 13.47707], [6.767036, 4.727531, 16.423129], [-1.841871, 6.384214, 15.067358], [6.046872, 6.796165, 13.484658]]}}, "notes_on_the_results": {"warnings": ["Whatever its alignment is said to be, the junction has next to no gap, by HSE06's or r²SCAN's edges or at the k-points of the strained stack. Electrons can then cross between the sheets, which the stack's coarse k-mesh counts badly, so the dipole, the barriers and the type of alignment are unreliable."]}, "run_times": ["r²SCAN+rVV10 relaxation of a free sheet in VASP, on 8×8 k-points (4 atoms): 206 s on 16 vCPUs (AMD EPYC).", "r²SCAN and HSE06 bands of a free sheet in VASP, on 12×12 k-points, 2 runs (3 to 4 atoms): 108 to 125 s each on 16 vCPUs (Intel Xeon).", "r²SCAN bands of a free sheet with spin–orbit coupling in VASP, on 24×24 k-points, 2 runs (3 to 4 atoms): 93 to 272 s each on 16 vCPUs (AMD EPYC).", "r²SCAN+rVV10 relaxation of a free sheet in VASP, on 9×9 k-points (3 atoms): 398 s on 16 vCPUs (AMD EPYC).", "r²SCAN+rVV10 search for the stack's spacing in VASP, on 2×2 k-points (49 atoms): 493 s on 16 vCPUs (Intel Xeon).", "r²SCAN+rVV10 relaxation of the stack in VASP, on 2×2 k-points (49 atoms): 723 s on 16 vCPUs (AMD EPYC).", "r²SCAN+rVV10 energy and dipole of the stack in VASP, on 2×2 k-points (49 atoms): 301 s on 16 vCPUs (AMD EPYC).", "r²SCAN+rVV10 energy and dipole of the stack's lower sheet in VASP, on 2×2 k-points (28 atoms): 191 s on 16 vCPUs (AMD EPYC).", "r²SCAN+rVV10 energy and dipole of the stack's upper sheet in VASP, on 2×2 k-points (21 atoms): 240 s on 16 vCPUs (AMD EPYC)."]}